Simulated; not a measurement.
{"property": "segregation of a dopant, solute or vacancy to a planar fault", "host": "Ru", "host_structure": "hcp", "fault": "I1 stacking fault on (0 0 0 1)", "guest": "Mg on a site of Ru", "series": ["Guests on sites of Ru at the I1 stacking fault on (0 0 0 1) in hcp Ru"], "definition": "A segregation energy is that of the cell with the guest at a site, less that with it at the reference, 10.7 Å from the fault's middle. A negative one means that the fault binds the guest.", "method": "r²SCAN, with plane waves and PAW, in a fixed periodic cell of 132 sites, in which the faults lie 23 Å apart and the guest 9.4 Å from its images. The learned potential PET-MAD, which knows no charge, relaxed 15 starts, with the guest or its neighbours pushed off each site. r²SCAN relaxed every atom, from each ideal site, keeping each start's symmetry. The plane waves faded out smoothly about a cutoff of 450 eV, with Gaussian smearing of 0.2 eV, and energies are taken to zero width. It was relaxed on 4×4×1 k-points, and its energy is on 7×7×2. The DFT code's search for lower electronic states ran on each final structure, on the coarser mesh, and included magnetic ones. PBEsol and RPBE repeated the main sites as single points on r²SCAN's structures, at 360 and 360 eV. The structures were scaled by 0.996 for PBEsol and 1.011 for RPBE, which brings the pure host to that functional's own volume. There is no spin–orbit coupling, and no vibration or temperature. Neighbours are listed out to 3.22 Å, or to 1.22 times the nearest one's distance if that is more.", "known_errors": "No segregation energy has been checked directly. The changes that they imply in an intrinsic fault's energy missed their check against four measured alloys of Cu and Ag, with 5 to 10% of solute: all fell, as measured, but the median error was 75% (8 mJ/m²), and the three of Cu fell too far. Wider or longer cells, or denser k-meshes, moved the energies of ten substitutional solutes in nonmagnetic elemental metals by 0.005 eV (5%) on average, and at most by 0.02. Larger cells weren't tried in compounds. A search with three times the starts and no symmetry changed one of 13 cases drawn at random, none of them an interstitial, by over 0.01 eV. That was Ni in TiN, by 0.06, which can leave its site in several directions. A metal's expansion is an estimate, corrected by the finer mesh's stress and a guessed stiffness, and can differ by 0.05 Å from its relaxed structure's.", "doubts": ["Some of these results are doubtful; see the notes after them."], "segregation_energy_on_the_site_nearest_the_fault's_middle_eV": {"r2SCAN": -0.353, "PBEsol": -0.349, "RPBE": -0.341}, "agreement": "The methods agree on the sign. They span 0.012, or 3% of their mean size.", "sites": [{"height_ang": 0.0, "segregation_energy_eV": {"r2SCAN": -0.353, "PBEsol": -0.349, "RPBE": -0.341}, "r2SCAN": {"without_the_guest": {"stacking": "cubic", "neighbours_ang": "6 Ru at 2.673, 6 Ru at 2.704", "bader_charge_e": -0.01}, "neighbours_ang": "6 Ru at 2.711, 4 Ru at 2.777, 2 Ru at 2.782", "move_off_the_site_ang": 0.0, "bader_charge_e": 1.59, "segregation_on_the_coarser_mesh_eV": -0.367}}, {"height_ang": -2.17, "segregation_energy_eV": {"r2SCAN": -0.287, "PBEsol": -0.275, "RPBE": -0.269}, "r2SCAN": {"without_the_guest": {"stacking": "hexagonal", "neighbours_ang": "3 Ru at 2.622, 3 Ru at 2.673, 6 Ru at 2.704", "bader_charge_e": 0.0}, "neighbours_ang": "3 Ru at 2.713, 3 Ru at 2.724, 6 Ru at 2.735", "move_off_the_site_ang": 0.08, "bader_charge_e": 1.6, "segregation_on_the_coarser_mesh_eV": -0.302}}, {"height_ang": -4.28, "segregation_energy_eV": {"r2SCAN": 0.107}, "r2SCAN": {"without_the_guest": {"stacking": "hexagonal", "neighbours_ang": "3 Ru at 2.622, 3 Ru at 2.643, 6 Ru at 2.704", "bader_charge_e": 0.01}, "neighbours_ang": "4 Ru at 2.683, 2 Ru at 2.685, 6 Ru at 2.730", "move_off_the_site_ang": 0.02, "bader_charge_e": 1.6, "segregation_on_the_coarser_mesh_eV": 0.084}}, {"height_ang": -8.55, "segregation_energy_eV": {"r2SCAN": -0.068}, "r2SCAN": {"without_the_guest": {"stacking": "hexagonal", "neighbours_ang": "3 Ru at 2.641, 3 Ru at 2.649, 6 Ru at 2.704", "bader_charge_e": 0.0}, "neighbours_ang": "4 Ru at 2.694, 2 Ru at 2.697, 6 Ru at 2.736", "move_off_the_site_ang": 0.01, "bader_charge_e": 1.6, "segregation_on_the_coarser_mesh_eV": -0.094}}, {"height_ang": -10.68, "role": "the reference", "stands_at_eV": 0.0, "r2SCAN": {"without_the_guest": {"stacking": "hexagonal", "neighbours_ang": "6 Ru at 2.640, 6 Ru at 2.704", "bader_charge_e": 0.0}, "neighbours_ang": "1 Ru at 2.685, 4 Ru at 2.692, 1 Ru at 2.696, 6 Ru at 2.733", "move_off_the_site_ang": 0.01, "bader_charge_e": 1.6}}], "change_in_the_fault's_energy_for_each_percent_of_those_sites_mJ_per_m2": {"about": "It's an estimate for dilute guests spread at random, with no segregation. One part sums the energies on the 5 atomic planes of Ru nearest the fault, and is uncertain by about 8.6, from the reference alone. The other is from the fault's own stress, as each per cent changes the lattice by +0.059%, taken as alike along all axes.", "r2SCAN": -17.2, "its_parts": {"from_the_sites": -18.0, "from_the_lattice": 0.8}}, "relaxation_volume_at_the_reference_from_the_cell's_pressure_r2SCAN_ang3": 2.4, "clean_fault_r2SCAN": {"energy_mJ_per_m2": 353, "expansion_along_the_normal_ang": 0.04, "volume_for_each_site_ang3": 13.52}, "perfect_crystal_r2SCAN": {"space_group": "P6_3/mmc (194)", "unstrained_cell_to_which_the_indices_refer": {"a_ang": 2.704, "b_ang": 2.704, "c_ang": 4.263, "alpha": 90.0, "beta": 90.0, "gamma": 120.0}, "bulk_modulus_at_fixed_shape_and_sites_GPa": 338}, "structures_r2SCAN": {"about": "The atoms are those nearest the guest, in Å from it, with z along the fault's normal.", "cell_ang": [[8.113, -4.684, 0.0], [0.0, 9.368, 0.0], [-1.352, 0.781, 23.483]], "at_a_height_of_0.0_ang": ["Mg 0.000 0.000 0.000", "Ru 0.005 1.571 -2.208", "Ru 1.358 0.790 2.208", "Ru -1.358 -0.790 -2.208", "Ru -0.005 -1.571 2.208", "Ru -1.364 0.788 2.208", "Ru 1.364 -0.788 -2.208", "Ru 2.777 0.002 0.003", "Ru 1.387 -2.406 0.003", "Ru -2.777 -0.002 -0.003", "Ru -1.387 2.406 -0.003", "Ru 1.391 2.409 0.000", "Ru -1.391 -2.409 0.000", "Ru 2.689 -1.552 2.161", "Ru -2.689 1.552 -2.161", "Ru -0.003 3.112 2.162", "Ru 2.696 1.553 -2.162", "Ru -2.696 -1.553 2.162", "Ru 0.003 -3.112 -2.162", "Ru 0.006 -0.004 -4.277", "Ru -0.006 0.004 4.277", "Ru 1.345 -3.899 2.179", "Ru -1.345 3.899 -2.179", "Ru 1.355 3.901 -2.178", "Ru 2.701 3.124 2.178", "Ru -2.701 -3.124 -2.178", "Ru -1.355 -3.901 2.178", "Ru 2.709 -3.123 -2.177", "Ru 4.059 -0.785 -2.177", "Ru -4.059 0.785 2.177"], "at_the_reference": ["Mg 0.000 0.000 0.000", "Ru -1.359 0.784 2.178", "Ru 1.369 0.786 2.179", "Ru 0.003 -1.579 2.179", "Ru 1.357 0.792 -2.187", "Ru -0.007 -1.571 -2.187", "Ru -1.366 0.789 -2.186", "Ru 2.732 -0.003 -0.004", "Ru 1.368 -2.364 -0.004", "Ru 1.362 2.370 -0.005", "Ru -1.372 -2.365 -0.005", "Ru -2.734 -0.004 -0.007", "Ru -1.363 2.370 -0.007", "Ru -2.692 -1.560 2.118", "Ru 0.005 3.111 2.118", "Ru 2.691 -1.554 -2.127", "Ru 2.703 -1.560 2.118", "Ru -2.700 -1.555 -2.128", "Ru -0.003 3.116 -2.128", "Ru 0.005 -0.003 4.251", "Ru -0.009 0.005 -4.254", "Ru -4.052 0.781 2.130", "Ru -2.702 3.118 2.130", "Ru 4.053 0.786 -2.140", "Ru 1.346 -3.903 -2.140", "Ru 1.355 -3.909 2.131", "Ru -2.713 3.126 -2.140", "Ru 4.054 2.341 -0.005", "Ru -0.001 -4.681 -0.005", "Ru -4.055 2.341 -0.005"]}, "notes_on_the_results": {"doubts": ["The two farthest sites differ by 0.068 eV, or 19% of the largest energy near the fault, so the reference is that uncertain."]}, "run_times": ["r²SCAN relaxation of the perfect crystal, in the DFT code (2 atoms): 19 s on 8 vCPUs (AMD EPYC).", "r²SCAN relaxation of a fault, with single points of it and of the perfect crystal, in the DFT code (11 atoms): 214 s on 16 vCPUs (AMD EPYC).", "a search of a guest's sites and forms on the learned potential PET-MAD (132 atoms): 48 s on 16 vCPUs (AMD EPYC).", "r²SCAN runs of the wide cell without a guest, in the DFT code, 2 runs (132 atoms): 152 to 324 s each on 16 vCPUs (AMD EPYC).", "r²SCAN relaxation and single point of a guest at one site, in the DFT code, 5 runs (132 atoms): 2,093 to 2,757 s each on 16 vCPUs (AMD EPYC).", "PBEsol search for the perfect crystal's volume, in the DFT code (2 atoms): 7 s on 8 vCPUs (AMD EPYC).", "PBEsol single points on r²SCAN's structures, in the DFT code, 3 runs (132 atoms): 570 to 860 s each on 16 vCPUs (AMD EPYC).", "RPBE search for the perfect crystal's volume, in the DFT code (2 atoms): 9 s on 8 vCPUs (AMD EPYC).", "RPBE single points on r²SCAN's structures, in the DFT code, 3 runs (132 atoms): 530 to 967 s each on 16 vCPUs (AMD EPYC)."]}